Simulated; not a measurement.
{"what": "Modifying a surface, as before an etch: OH replaced by F, on a rearranged form of hydroxylated tetragonal SrTiO₃(001), SrO-ended, with OH that bridge two Sr and lattice OH", "coverage": "2 exchanges in the cell, which is 1.7 per nm², or 1/2 for each (1×1) cell of the unreconstructed face (a tetragonal cell, with twice the cubic one's area)", "series": "The coverage changes, through 1, 2, 4, 6 and 8 in the cell.", "method": "Plane-wave PAW DFT in our DFT code, with a smooth cutoff centred on 570 eV, a Γ-centred 2×2 mesh, a dipole correction, and Gaussian smearing of 0.02 eV, extrapolated to zero. Slabs and gases were relaxed in r²SCAN+rVV10. RPBE, rev-vdW-DF2 and HSE06 are single points on the r²SCAN+rVV10 structures and lattice, and of those only rev-vdW-DF2 has dispersion. The cell keeps the untreated lattice, so a modified layer can be strained. Energies have no zero-point, thermal or spin–orbit terms, and none is a barrier. Each slab's energy had a search for lower electronic states, spin-polarised ones included (a lighter one in HSE06). Each gas is the lowest of a few shapes, in each functional's own lowest spin, which needn't be the measured ground state.", "starting_surface": "Sr₂₄Ti₁₆H₁₆O₆₄, over 121.1 Å². The slab was cut from the bulk crystal, with 5 planes, of which the lowest 2 are held. Water was split on it, at places that were sought with the learned potential PET-MAD and ranked in r²SCAN+rVV10. Its back has the same ending, which is held too. This slab is the plain cut of the crystal's low-temperature form, and leaves out any reconstruction of the real face. Its octahedra have turned to tilt mainly about an axis in the plane, unlike the bare slab's. Its indices are the cubic cell's. All that, and any count in its name, describes the surface as it was first made. A further search with nothing added, on learned potentials and then in DFT, found a rearranged form, which is the start here. Its energy against the first, in eV a cell, is -0.54 in r²SCAN+rVV10, -0.67 in RPBE and -0.52 in rev-vdW-DF2. Back bonds broken: none. New ones: none. A real surface needn't have this form.", "search": "Basin hopping with short anneals, on the learned potentials PET-MAD-XS and PET-MAD-S (1.6), which have no spin, tried 6,552 structures, with the added atoms on the surface, in its bonds and beneath it. The lowest from a search that began on the surface as it was first made was a start and a candidate too. The lowest structures with other added elements were also tried here, first on a learned potential. The surface's own atoms could move, but none was added or lost beyond the exchange, which fixes only the net composition. A structure didn't count if a molecule had come off (but for a hydride that hydrogen bonds hold), if two like added atoms had bonded, if one lay among the held atoms, or if it stood over 6 Å above the starting top. DFT calculated 18 of them and relaxed 14, with PET-MAD-S choosing the optimiser's steps. The lowest in this cell needn't be the real surface's form, nor one that it can reach.", "known_errors": "This surface's values haven't been checked against measurements. On elemental metals, r²SCAN+rVV10 overbound 14 measured adatoms by a mean 12% of their bonds (0.41 eV), and RPBE erred by 5%. Against nine measured enthalpies of reactions among main-group gases, the bare electronic energies were off by a mean 2% (0.16 eV) in r²SCAN+rVV10, 8% in RPBE, 5% in rev-vdW-DF2 and 2% in HSE06. Against four of tungsten's fluorides, which also lack spin–orbit coupling, r²SCAN+rVV10 overbound by a mean 7% (0.9 eV). Removal energies haven't been checked against measurements, and aren't etch rates. They can jump by several eV between coverages, with how well the hole heals. Of about 1,600 whose remaining atoms another calculation also reached, a fifth were over 10% lower with the rest in its lowest known form. RPBE's removal energies can be far below the others'. In one test each on Si, TiN and HfO₂, relaxing the slabs in RPBE at its own volume raised them by 1, 5 and 19% (up to 0.65 eV), which closed under a fifth of that difference. A second search, twice as hard and from another seed, ended over 0.05 eV a cell above or below the first in 3 of 78 plain overlayers, and in 33 of 76 rebuilt layers. Those 33 differed by a median 3% of the mean reaction energy (0.04 eV), and four by over 10%. On the same structures and one k-point, VASP differed from our DFT code by a mean 0.7% in both 173 reaction energies (0.01 eV) and 100 removal energies (0.03 eV).", "lowest_structure_in_r²SCAN+rVV10": "The added atoms lie on the surface, and break none of its back bonds.", "reaction_energies_eV (negative is downhill)": [{"reaction": "OH(surface) + HF(g) → F(surface) + H₂O(g)", "mean_from_the_starting_surface": {"r²SCAN+rVV10": -0.8, "RPBE": -0.82, "rev-vdW-DF2": -0.75, "HSE06": -0.81}, "methods_on_its_sign": "they agree", "mean_from_1_to_2_in_the_cell": {"r²SCAN+rVV10": -0.79, "RPBE": -0.81, "rev-vdW-DF2": -0.74, "HSE06": -0.8}}, {"reaction": "OH(surface) + 1/2 F₂(g) → F(surface) + 1/2 O₂(g) + 1/2 H₂(g)", "mean_from_the_starting_surface": {"r²SCAN+rVV10": -1.13, "RPBE": -1.15, "rev-vdW-DF2": -1.04, "HSE06": -1.1}, "methods_on_its_sign": "they agree"}], "taking_off_an_atom": {"about": "The energy to take one atom of the surface into the gas, alone or with ligands from within 5 Å. PET-MAD-S ranked up to 12 unlike atoms that have enough within that reach, mostly with only their own and the nearest others, and DFT relaxed what the easiest of those left behind. That had no further search, so each value is an upper bound on its reaction's energy in this cell. A lone atom was taken from a modified site. Bonds and moves are net changes, since a like atom can drop into the hole. Only these products were tried.", "from_this_surface": [{"leaves_as": "SrF₂(g)", "its_unpaired_electrons_in_r²SCAN+rVV10": 0, "energy_eV": {"r²SCAN+rVV10": 4.82, "RPBE": 3.11, "rev-vdW-DF2": 4.35, "HSE06": 4.04}, "methods_on_the_sign": "they agree", "bonds_cut": {"Sr–O": 6, "Sr–F": 4}, "net_bonds_gained_by_the_rest": {"Sr–O": 2, "Sr–H": 1}, "its_ligands": "It had none of its 2 ligands, and took 2 from other atoms.", "atoms_tried": 1, "largest_move_of_the_rest_Å": 2.48}]}, "the_modified_layer": {"about": "All in r²SCAN+rVV10, as means over each group. For the surface's own atoms, two numbers are the values before and after the modification. Bonds are judged by distance. A back bond joins two of the starting surface's atoms, other than H and terminal groups, and counts as broken once it's 25% longer or another atom has gone into it. ICOHP (more negative for a stronger covalent bond, and not a bond energy) and the bond order ICOBI come from our DFT code's own, still provisional projection, and compare only between bonds of the same elements. Bader's charges are left out where their basins are in doubt. Löwdin's depend on the projection, and show only trends. An H on an anion can lie near enough to Sr to count as bonded to it, here and in the removals, which is only a contact.", "added_atoms": [{"atoms": "2 F, bonded to 2 Sr", "height_over_those_Å": 1.5, "Bader_charge_e": -0.85, "Löwdin_charge_e": -0.75, "F–Sr": {"length_Å": 2.448, "ICOHP_eV": -0.95, "ICOBI": 0.11}}], "lowest_and_highest_added_atom_over_the_starting_top_Å": [-1.08, -1.08], "mean_distance_to_the_nearest_like_added_atom_Å": {"F": 7.78}, "the_surface's_atoms": [{"atoms": "4 Sr, bonded to 1 F of the added atoms", "rise_Å": 0.0, "Bader_charge_e": [1.63, 1.64], "change_of_Löwdin_charge_e": 0.02, "back_bonds_an_atom": {"before": 6.0, "kept": 5.0, "lost_in_the_exchange": 1.0}, "kept_back_bonds": {"to": "O", "length_Å": [2.613, 2.614], "ICOHP_eV": [-0.72, -0.71], "ICOBI": [0.092, 0.092]}}], "broken_back_bonds_in_the_cell": 0}, "levels_eV": {"about": "The edges are the highest filled and lowest empty levels on the mesh, from the vacuum over the top face. The whole slab's are often states of its untreated back, so the upper half's take only levels with a third or more of their weight above about the starting slab's middle, and can jump by 1 eV or more as a level crosses that share. They are a thin slab's, which may be surface states, and aren't the bulk's ionisation energy or electron affinity.", "edges": {"r²SCAN+rVV10": {"before": {"whole_slab": [-4.96, -2.39], "upper_half": [-4.97, -2.39]}, "after": {"whole_slab": [-5.51, -2.94], "upper_half": [-5.52, -2.94]}}, "HSE06": {"before": {"whole_slab": [-5.65, -1.96], "upper_half": [-5.66, -1.96]}, "after": {"whole_slab": [-6.22, -2.53], "upper_half": [-6.22, -2.53]}}}, "rise_of_the_vacuum_level_over_the_held_atoms'_potential": {"r²SCAN+rVV10": 0.56, "RPBE": 0.54, "rev-vdW-DF2": 0.55, "HSE06": 0.57}}, "other_structures": {"others_that_r²SCAN+rVV10_relaxed_to_within_0.01_to_0.2_eV_a_cell": 3, "some_with_other_sites_or_bonds (which needn't be the next lowest)": [{"r²SCAN+rVV10_energy_above_this_one_eV_a_cell": 0.09, "added_atoms": "2 F bonded to 2 Sr. Broken bonds of the surface's own: 1. New ones: 2."}]}, "structure": {"about": "Relaxed in r²SCAN+rVV10, in Cartesian Å, and without its 92 deepest atoms.", "cell": [[11.005, 0.0, 0.0], [0.0, 11.005, 0.0], [0.0, 0.0, 32.0]], "added": ["F 1.56 3.93 13.81", "F 7.06 9.43 13.81"], "others": ["H 6.62 4.40 14.88", "H 1.12 9.90 14.88", "O 6.65 4.36 13.92", "O 1.15 9.86 13.92", "H 0.18 10.83 13.15", "H 5.68 5.33 13.15", "H 2.57 2.93 13.13", "H 8.07 8.43 13.13", "O 8.58 7.93 12.45", "O 3.08 2.43 12.45", "O 10.69 0.31 12.43", "O 5.18 5.82 12.43", "Sr 0.08 8.24 12.32", "Sr 5.58 2.74 12.32", "Sr 8.28 5.43 12.31", "Sr 2.77 10.93 12.31", "Sr 2.67 5.52 12.31", "Sr 8.18 0.02 12.31", "Sr 5.48 8.33 12.31", "Sr 10.98 2.82 12.31", "O 5.33 0.18 12.28", "O 10.84 5.68 12.28", "O 8.43 2.57 12.28", "O 2.93 8.07 12.28"]}, "beyond_DFT": {"method": "The RPA is exact exchange and the random-phase approximation's correlation on PBEsol's orbitals, in our DFT code, as single points without spin on the r²SCAN+rVV10 structures, and rSE adds renormalised single excitations. The slabs have one shifted k-point, or 2×2 where that needed a large correction, and 10 Å or more of vacuum, and the response a cutoff of 200 eV, with our DFT code's own corrections for the mesh and that cutoff. A 2×2 mesh moved three such energies by at most 2%, and six with large corrections by 1 to 22% (about 0.02 eV at most). 400 eV moved three on Si(100) by about 1%. These values haven't been checked against measurements.", "k_mesh": "1×1", "reaction": "OH(surface) + HF(g) → F(surface) + H₂O(g)", "mean_from_the_starting_surface_eV": {"RPA": -0.77, "RPA+rSE": -0.82}, "doubts": ["rSE may overbind on a metal with an empty d shell: against 13 measured adsorptions on TiO₂ it did so by a mean 29% (0.23 eV), where the plain RPA erred by 8%."]}, "run_times": ["r²SCAN+rVV10 relaxation of the starting surface in our DFT code, with other functionals' single points, 2 runs (120 atoms): 995 to 2,414 s each on 16 vCPUs (Intel Xeon).", "r²SCAN+rVV10 relaxations of a gas in our DFT code, with other functionals' single points, 6 runs (2 to 3 atoms): 29 to 1,851 s each on 8 vCPUs (AMD EPYC, Intel Xeon).", "relaxations with the treatment undone, on the learned potential PET-MAD-S (1.6): 135 s on 16 vCPUs (AMD EPYC).", "HSE06 single points in our DFT code, from r²SCAN+rVV10's states, 2 runs (118 to 120 atoms): 66 to 91 s each on one H100.", "basin hopping on the learned potentials PET-MAD-XS and PET-MAD-S (1.6), 3 runs (118 atoms): 1,244 to 2,707 s each on 16 vCPUs (AMD EPYC, Intel Xeon).", "r²SCAN+rVV10 relaxations of a coverage's candidates in our DFT code, with other functionals' single points (118 atoms): 3,982 s on 16 vCPUs (Intel Xeon).", "relaxations with a learned potential, and not DFT, 2 runs (118 atoms): 2 s each on one shared H100.", "r²SCAN+rVV10 relaxations of the surfaces that products leave behind, in our DFT code, with other functionals' single points (115 atoms): 782 s on 16 vCPUs (AMD EPYC).", "the RPA on PBEsol's orbitals, in our DFT code, 3 runs (3 to 120 atoms): 14 to 73 s each on one H100.", "the RPA on PBEsol's orbitals, in our DFT code (2 atoms): 10 s on one H200."]}